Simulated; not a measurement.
{"formula": "La3Fe2P2N3", "space_group": "I4/mmm", "property": "magnetic moments under pressure", "method": {"name": "r²SCAN, from cells of slightly less and more volume with the shape and atoms relaxed, at 0 K", "program": "dft", "known_error": "In our tests of r²SCAN on three strongly magnetic metals, the net moment's fall with pressure was within 12% of the measured one in two of them, but three times too small in YFe₂, and in 29 crystals whose d ln m/d ln V was 1 or more, another meta-GGA found no magnetic order in half, and typically differed by a factor of two in the rest."}, "notes": ["The remaining notes are on the crystal's structure and ground state.", "In square sheets of Fe in tetrahedra, r²SCAN gives moments that are too large, and often a gap. Real crystals with such sheets are mostly metals, with smaller moments or, as in FeSe and LiFeAs, no magnetic order.", "r²SCAN can give a metal moments that are too large, or that the real one lacks, and can choose the wrong order."], "caution": "The crystal's structure or ground state is in some doubt; see the notes after the results.", "values": {"log_moment_slope_with_log_volume": 3.13, "hydrostatic_bulk_modulus_GPa": 157}, "structure": {"cell": {"a": 3.789, "c": 21.414}, "sites": [["La", "2a", 0, 0, 0], ["La", "4e", 0, 0, 0.3764], ["Fe", "4d", 0, 0.5, 0.25], ["P", "4e", 0, 0, 0.1965], ["N", "2b", 0, 0, 0.5], ["N", "4e", 0, 0, 0.1161]], "relaxed_in": "r²SCAN", "starting_structure": "a guess, made by putting other elements into another crystal's structure, and relaxing or resizing it with learned potentials"}, "ground_state": {"method": "r²SCAN", "program": "dft", "energy_above_hull_meV_per_atom": 0, "magnetic_order": "antiferromagnetic"}, "notes_on_the_results": {"notes": ["With 2% less and more volume (steps of 0.02 in ln V), and the shape and atoms relaxed, in the same magnetic order, the pressure changes by +3.28 and −2.98 GPa, which is a bulk modulus of 157 GPa. Each 1% of volume changes a by 0.35% and c by 0.31%.", "The integral of the spin density's size, which is 0.20 μB per atom, changes by −5.93% when squeezed and by +6.59% when stretched, so d ln m/d ln V is 3.13.", "The remaining notes are on the crystal's structure and ground state.", "In its magnetic order, a distortion strains the crystal by up to 0.8%, which is averaged out in the structure that is given."]}, "run_times": {"this_property": ["r²SCAN relaxation in a fixed cell, 6 runs (20 atoms, 320 k-points, spin-polarised): from 28 s (2 steps) to 1.7 min (3 steps) on 16 vCPUs, summing to 5.2 min."]}}